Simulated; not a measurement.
{"formula": "Sr2Cu2S3", "space_group": "C2/m", "property": "lattice thermal conductivity", "of": {"temperature_K": 300}, "method": {"name": "the phonons' Boltzmann equation with three-phonon, four-phonon and isotope scattering, and wave-like tunnelling between branches, on forces from r²SCAN", "program": "The DFT code, phono3py 4.13 and FourPhonon 1.3, with our own scripts for the force constants", "known_error": "In our test of r²SCAN near 300 K on 44 crystals that are bonded in three dimensions, it lay typically 13% above single crystals' measured values and 50% above polycrystals', and one in ten was off by a factor of 2."}, "notes": ["The crystal is taken as perfectly ordered, and any mixing of its elements on one kind of site, as in a solid solution, would usually lower the conductivity, and greatly if their masses differ widely.", "The conductivity is a mean over directions, for the perfect lattice as it is at 0 K, whether or not that survives to this temperature.", "The force constants were fitted to the forces in 206 randomly displaced supercells, with Born charges found by perturbation theory with r²SCAN.", "The strongest bonds set the cubic forces' share, which says little of a loosely held atom.", "The carriers' medians are weighted by the heat that each mode carries, and that of the free path needn't be the product of the other two. These medians follow whichever modes still carry the heat, so more scattering can raise them.", "The carriers' speed along a direction is only its part that way, and the figures that name no direction are of the mean.", "Branches are counted from the lowest at each wavevector.", "The phonons' mesh has 1,650 wavevectors, and a listed mode's share of the heat is that of all its equivalent wavevectors together. The modes nearest Γ also stand for the longer waves that the mesh misses, so their shares, and those of the lowest frequencies, depend on the mesh.", "Tunnelling between branches is in the conductivity, and is left out of the shares of the heat and of the medians.", "An element's sites are numbered in the order in which the structure lists them.", "Wavevectors q are in the reciprocal axes of the conventional cell.", "The remaining notes are on the crystal's structure and ground state.", "r²SCAN puts Cu's and Ag's filled d levels too high, so such a compound's gap is typically 0.6 to 1.1 eV too narrow, and can close."], "values": {"conductivity_W_per_m_K": 3.0, "conductivity_by_axis_W_per_m_K": {"a": 2.7, "b": 4.5, "c": 2.1}, "principal_conductivities_W_per_m_K": [1.7, 2.8, 4.5], "isotopically_pure_conductivity_W_per_m_K": 3.0, "conductivity_in_100_nm_grains_W_per_m_K": 2.2, "conductivity_by_axis_within_one_100_nm_grain_W_per_m_K": {"a": 2.0, "b": 3.4, "c": 1.4}, "frequency_below_which_heat_is_carried_in_100_nm_grains_cm-1": {"50%": 57, "90%": 114}, "percent_of_heat_by_the_lowest_three_branches_in_100_nm_grains": 65, "lattice_thermal_diffusivity_mm2_per_s": 1.7, "isochoric_heat_capacity_MJ_per_m3_K": 1.73, "heat_carriers": {"median_free_path_nm": 20, "median_speed_km_per_s": 2.1, "median_lifetime_ps": 8.8, "percent_of_heat_capacity_that_carries_half_the_heat": 1.5}, "heat_carriers_along_the_best_direction": {"median_speed_km_per_s": 1.9, "median_lifetime_ps": 7.6, "percent_of_heat_capacity_that_carries_half_the_heat": 1.1}, "heat_carriers_along_the_worst_direction": {"median_speed_km_per_s": 1.2, "median_lifetime_ps": 7.9, "percent_of_heat_capacity_that_carries_half_the_heat": 1.0}, "frequency_below_which_heat_is_carried_cm-1": {"50%": 46, "90%": 100}, "percent_of_heat_by_frequency_cm-1": {"0 to 20": 15, "20 to 40": 27, "40 to 60": 22, "60 to 80": 14, "80 to 100": 11, "100 to 120": 4, "120 to 140": 3, "over 140": 4}, "percent_of_heat_by_branch": {"1": 25, "2": 27, "3": 22, "4": 8, "5": 5, "6": 3, "7 to 21": 10}, "modes_that_carry_the_most_heat": [{"branch": 2, "at": "q = (0, 0, 1/11)", "equivalent_wavevectors": 2, "frequency_cm-1": 9, "speed_km_per_s": 1.6, "lifetime_ps": 420, "percent_of_heat": 2.2}, {"branch": 3, "at": "q = (0, 1/15, 1/11)", "equivalent_wavevectors": 4, "frequency_cm-1": 33, "speed_km_per_s": 4.8, "lifetime_ps": 23, "percent_of_heat": 1.9}, {"branch": 1, "at": "q = (0, 1/15, 0)", "equivalent_wavevectors": 2, "frequency_cm-1": 9, "speed_km_per_s": 1.9, "lifetime_ps": 230, "percent_of_heat": 1.8}, {"branch": 3, "at": "q = (0, 1/15, 0)", "equivalent_wavevectors": 2, "frequency_cm-1": 30, "speed_km_per_s": 5.3, "lifetime_ps": 30, "percent_of_heat": 1.8}, {"branch": 3, "at": "q = (1/5, 0, 0)", "equivalent_wavevectors": 2, "frequency_cm-1": 20, "speed_km_per_s": 4.2, "lifetime_ps": 51, "percent_of_heat": 1.8}, {"branch": 2, "at": "q = (1/5, 1/15, 0)", "equivalent_wavevectors": 4, "frequency_cm-1": 20, "speed_km_per_s": 2.7, "lifetime_ps": 49, "percent_of_heat": 1.2}, {"branch": 3, "at": "q = (1/5, 1/15, 0)", "equivalent_wavevectors": 4, "frequency_cm-1": 37, "speed_km_per_s": 4.8, "lifetime_ps": 15, "percent_of_heat": 1.2}, {"branch": 3, "at": "q = (1/5, 0, −1/11)", "equivalent_wavevectors": 2, "frequency_cm-1": 30, "speed_km_per_s": 4.7, "lifetime_ps": 28, "percent_of_heat": 1.2}], "heat_capacity_weighted_anharmonic_linewidth_percent_of_frequency": 3.4, "cubic_forces_at_classical_thermal_displacements_percent_of_harmonic": 24, "four_phonon_percent_of_heat_carrying_phonons_scattering": 14, "tunnelling_percent_of_conductivity": 4}, "structure": {"cell": {"a": 13.394, "b": 4.05, "c": 6.019, "beta": 105.86}, "sites": [["Sr", "4i", 0.3439, 0, 0.7997], ["Cu", "4i", 0.0948, 0, 0.7292], ["S", "2a", 0, 0, 0], ["S", "4i", 0.3328, 0, 0.3038]], "relaxed_in": "r²SCAN", "starting_structure": "a calculated one from the Alexandria database"}, "ground_state": {"method": "r²SCAN", "program": "dft", "energy_above_hull_meV_per_atom": 64, "magnetic_order": "none"}, "notes_on_the_results": {"notes": ["The direction of the lowest principal value lies 20° from the normal to a and b.", "The conductivity would be 17% higher without four-phonon scattering, and 1% lower in the relaxation-time approximation.", "Our own correction for the longest sound waves, which phono3py's mesh samples poorly, gives 10% of the conductivity.", "The grains' walls are taken to scatter every phonon. The conductivity in grains includes 0.14 W/(m K) of tunnelling, which was calculated again with the walls' scattering added to the modes' widths. The values by axis within one grain include tunnelling.", "Tunnelling isn't calculated again for the mean values without four-phonon scattering and with one isotope of each element, but is held at 0.13 W/(m K).", "By the fitted force constants, the lowest optical mode at Γ is 58 cm⁻¹, with 66% of its kinetic energy on Cu and 24% on Sr; and the lowest mode of the waves that double the cell, at q = (1, 0, 1/2), is 29 cm⁻¹, with 37% of its kinetic energy on Sr, 33% on S (18% on S1 and 15% on S2) and 30% on Cu. Under 40 cm⁻¹ the fit can be off by tens of cm⁻¹, and can hide a weak instability. A mode can be low because its atoms are heavy, so these shares needn't show which atom is held most loosely.", "A separate calculation of its harmonic spectrum, by frozen waves, found no imaginary mode at its own wavevectors."]}, "run_times": {"this_property": ["Drawing of randomly displaced supercells: 1 s on 4 vCPUs (AMD EPYC).", "r²SCAN single point, 156 runs: from 14 s (21 atoms, 12 k-points) to 32 s (35 atoms, 9 k-points) on 4 vCPUs (AMD EPYC), summing to 56 min.", "r²SCAN single point, 54 runs: from 6 s (28 atoms, 18 k-points) to 26 s (35 atoms, 32 k-points) on 16 vCPUs (AMD EPYC), summing to 11 min.", "r²SCAN DFPT permittivity and Born charges with their ground state (7 atoms, 120 k-points, further k-points of its own for the field's response): 27 s on 16 vCPUs (AMD EPYC).", "phono3py and FourPhonon, phonon Boltzmann transport with three-phonon scattering and randomly sampled four-phonon processes, after a fit of force constants to given forces (7 atoms, 1,650 three-phonon q-points): 5.8 min on 16 vCPUs (AMD EPYC).", "Together these used 8.3 vCPU-hours."]}}